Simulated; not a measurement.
{"formula": "Sc8Ag2Zn", "space_group": "C2/m", "property": "orbital make-up of the electronic states", "method": {"name": "r²SCAN, with Löwdin's projections of the states", "program": "our DFT code", "known_error": "In our tests on 61 crystals, our DFT code and VASP agreed within 0.05 eV on a centre and 1 point on a share nine times in ten, but another choice of orbitals often changes a share by 10 to 60% of itself, and typically moves a centre by 0.1 eV, or by 0.3 for an early metal's d and 0.7 for a metal's p."}, "notes": ["Our DFT code projects the states on free atoms' orbitals, made orthogonal by Löwdin's method, and our own script averages over energy, so counts and shares are approximate.", "A shell's centre is the mean energy of the middle 80% of its filled states, over all its element's atoms, and its marks are the means around their 10% and 90% points. Its count includes its share of the bonds, so a formally empty shell has one too.", "In our tests against measurement (in arXiv:1505.05245 and arXiv:2007.11150), r²SCAN put the d states of Zn and Cd 1.6 to 3.2 eV too high.", "Energies are from the Fermi level, and states are counted down to −12 eV, or −17 for Sc 3d and Zn 3d. A shell may have gaps between its marks, so its centre is a mean and needn't be a level. Weight in a distant band can pull a mark far out, and the centre too.", "Densities of states are of both spins, and are converged to about 5%, except beside narrow peaks and in dips. Those at the Fermi level are averaged over about 0.1 eV, so beside a steep edge they take in its tail.", "The rest of the states lies in shells that aren't named, such as most elements' outer s, or in no orbital, as between the atoms. Most metals' empty p shells aren't projected on, so their neighbours' counts and shares take in part of that weight.", "The d shell of Sc is wide enough to take in part of the neighbours' states, so its weight in the filled states and at the Fermi level can be too high."], "caution": "The crystal's structure or ground state is in some doubt; see the notes after the results.", "structure": {"cell": {"a": 16.299, "b": 4.852, "c": 6.467, "beta": 108.69}, "sites": [["Sc", "4i", 0.0961, 0, 0.4527], ["Sc", "4i", 0.1664, 0, 0.9674], ["Sc", "4i", 0.3056, 0, 0.7047], ["Sc", "4i", 0.4729, 0, 0.2137], ["Ag", "4i", 0.3177, 0, 0.2958], ["Zn", "2a", 0, 0, 0]], "relaxed_in": "r²SCAN", "starting_structure": "a calculated one from the Alexandria database"}, "values": {"filled_shells": {"Sc 3d": {"electrons_per_atom": 1.9, "centre_eV": -1.06, "lower_mark_eV": -3.7, "upper_mark_eV": -0.2}, "Ag 4d": {"electrons_per_atom": 9.7, "centre_eV": -5.49, "lower_mark_eV": -5.6, "upper_mark_eV": -5.3}, "Zn 3d": {"electrons_per_atom": 9.9, "centre_eV": -7.14, "lower_mark_eV": -7.2, "upper_mark_eV": -7.1}}, "states_at_the_fermi_level_per_eV_per_atom": 0.41, "mean_states_per_eV_per_atom_in_ranges_from_the_fermi_level": {"−1.5 to 0 eV": 0.9, "−0.3 to 0 eV": 0.84, "0 to 0.3 eV": 0.68, "0 to 1.5 eV": 1.37}, "shares_at_the_fermi_level_percent": {"Sc 3d": 84, "Ag 4d": 1, "the rest": 14}, "states_at_the_fermi_level_per_eV_per_atom_of_its_element": {"Sc 3d": 0.48, "Ag 4d": 0.029, "Zn 3d": 0.016}}, "ground_state": {"method": "r²SCAN", "program": "our DFT code", "energy_above_hull_meV_per_atom": 26, "magnetic_order": "none", "kind_of_order_is_decided_in_this_method": false}, "notes_on_the_results": {"notes": ["Within 1.5 eV of the Fermi level the density of states, per eV and atom and averaged over about 0.1 eV, is highest (2.11) at +0.85 eV. Within 1.5 eV of the Fermi level it is lowest (0.41) at the Fermi level.", "The remaining notes are on the crystal's structure and ground state.", "The magnetic order is undecided, since the lowest states are too close to rank with confidence."]}, "run_times": {"this_property": ["Our DFT code, r²SCAN single point with density of states (11 atoms, 384 k-points, 2,156-point k-mesh for the density of states): 58 s on 16 vCPUs (AMD EPYC)."]}}